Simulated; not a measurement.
{"formula": "Mo2S3", "space_group": "P2_1/m", "property": "a calculation that gave no result", "of": {"calculation": "magnetocrystalline anisotropy", "settings": {"functional": "r2SCAN", "self-consistent": false}}, "method": {"name": "magnetocrystalline anisotropy, for the crystal as relaxed in r²SCAN", "program": "dft"}, "caution": "The crystal's structure or ground state is in some doubt; see the notes after the results.", "structure": {"cell": {"a": 6.139, "b": 3.208, "c": 8.695, "beta": 102.68}, "sites": [["Mo", "2e", 0.1072, 0.25, 0.1232], ["Mo", "2e", 0.3148, 0.25, 0.511], ["S", "2e", 0.5042, 0.25, 0.3044], ["S", "2e", 0.7266, 0.25, 0.0142], ["S", "2e", 0.9706, 0.25, 0.6578]], "relaxed_in": "r²SCAN", "starting_structure": "a measured one from the Crystallography Open Database"}, "ground_state": {"method": "r²SCAN", "program": "dft", "energy_above_hull_meV_per_atom": 63, "magnetic_order": "ferromagnetic"}, "notes_on_the_results": {"notes": ["The anisotropy is not settled, since the spins' response to spin–orbit coupling could not be solved.", "The remaining notes are on the crystal's structure and ground state.", "DFT often gives a metal weak moments that the real one lacks, so this one's may not be real."]}, "run_times": {"this_calculation": ["r²SCAN single point with force-theorem magnetic anisotropy, stopped by an error (10 atoms, 252 k-points, spin-polarised): 59 s on 16 vCPUs (AMD EPYC)."]}}